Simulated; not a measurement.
{"formula": "Rb2Ca2US6", "space_group": "C2/m", "property": "spin–orbit splittings at the band edges", "method": {"name": "r²SCAN with spin–orbit coupling", "program": "dft", "known_error": "In our tests on 11 semiconductors with no atom heavier than tellurium, r²SCAN's split-off energies were typically 5% under the measured ones (in Carrier and Wei, arXiv:cond-mat/0403409), while its gaps are usually too narrow, and its spin splittings have had only one test against measurement (Sakano et al., arXiv:1205.3005)."}, "notes": ["The bands, and so the gap, were made self-consistent with spin–orbit coupling, with no atom moved.", "The crystal has an inversion, which with time reversal keeps every level twofold, so no band's spins are split.", "Coordinates of k are in the reciprocal axes of the conventional cell.", "The remaining notes are on the crystal's structure and ground state.", "The gap in r²SCAN+rVV10 is typically 20 to 30% too narrow, by our tests.", "With spin–orbit coupling a gap in r²SCAN+rVV10 is usually too narrow, so it needn't be nearer the real one than the gap without."], "structure": {"cell": {"a": 6.992, "b": 11.95, "c": 8.062, "beta": 107.68}, "sites": [["Rb", "4g", 0, 0.1753, 0], ["Ca", "4h", 0, 0.3343, 0.5], ["U", "2c", 0, 0, 0.5], ["S", "4i", 0.2361, 0, 0.3111], ["S", "8j", 0.2188, 0.1529, 0.6895]], "relaxed_in": "r²SCAN+rVV10", "starting_structure": "a calculated one from the Alexandria database"}, "values": {"r²SCAN_gap_without_the_coupling_eV": 1.31, "r²SCAN_gap_with_the_coupling_eV": 1.16, "valence_top_at": "zone-boundary point k = (0, 1, 0)", "conduction_bottom_at": "Γ", "valence_spin_splitting_meV": 0, "valence_spin_splitting_coefficient_α_eV_Å": 0, "conduction_spin_splitting_meV": 0, "conduction_spin_splitting_coefficient_α_eV_Å": 0}, "ground_state": {"method": "r²SCAN+rVV10", "program": "dft", "energy_above_hull_meV_per_atom": 45, "magnetic_order": "none"}, "notes_on_the_results": {"notes": ["Without the coupling, neither edge is a threefold level that lies clear of the other bands, so no split-off energy is given."]}, "run_times": {"this_property": ["r²SCAN single point, 2 runs (11 atoms): 15 s (135 k-points) and 17 s (30 k-points) on 4 vCPUs.", "r²SCAN single point with band energies (11 atoms, 30 k-points, bands at 78 k-points): 12 s on 16 vCPUs (Intel Xeon).", "r²SCAN single point with band energies (11 atoms, 30 k-points, bands at 45 k-points): 17 s on 4 vCPUs (AMD EPYC).", "r²SCAN+SOC single point with band energies (11 atoms, 30 k-points, with a search for the band edges over many further k-points): 27 s on 16 vCPUs (Intel Xeon).", "Together these used 14 vCPU-minutes."]}}